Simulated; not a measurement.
{"material": "amorphous Ta₅₂Zr₄₈ oxide", "family": "amorphous high-κ oxides", "design": {"base": "Ta", "second": "Zr", "second_percent": 48, "third": null, "third_percent": 0, "fourth": null, "fourth_percent": 0, "nitrogen": 0}, "nominal_atomic_percent": {"O": 69.33, "Ta": 15.95, "Zr": 14.72}, "method": "One cell of this glass, which learned potentials quenched from the melt and DFT then relaxed. One cell's values scatter about the glass's. Springs kept the hot anions from pairing. So fast a quench leaves more disorder than a real glass has, and the composition may really crystallise or unmix. VASP then calculated the cells in r²SCAN+rVV10 at one k-point, without spin. A cell counts as relaxed if no force is over 0.15 eV/Å. A learned potential proposes how the ions follow a strain or a field, and directions in which it slides are pinned. That can leave one cell's modulus a fifth too high. The moduli are Voigt's averages, an upper bound. Neighbours are counted within 1.32 times the cation's usual distance to its three nearest anions, and their means are over the cations. The mean bond length averages each kind of bond's median. The formation energy is from the elements' crystals and molecules, whose runs had their own cutoff and k-meshes, with no correction. The electrons' responses are plain r²SCAN's. The spectrum is of independent electrons on a finer mesh, with the empty bands raised by HSE06's shift. Tauc's line is fitted where α is 30,000 to 200,000 per cm, and no gap is given where it ends well below the cells' lowest transitions. The index is at 633 nm, from ε∞ in a finite field, with that spectrum's dispersion.", "check_against_measurements": {"summary": "Against measurements on dense films and bulk glasses of oxides and oxynitrides, this method's mean error, and its root-mean-square error in a change, were: density 1% low and 5% (45 cases); Young's modulus 18% low and 21% (29 cases); index 1% high and 3% (34 cases); dielectric constant κ 3% low and 37% (76 cases); Tauc gap 13% low and 23% (31 cases, and 1 with no value). Over amorphous materials of all sorts, they were 1% high and 2% for 50 bond lengths, and 1% high and 13% for 53 coordination numbers. No formation energy or thermal conductivity was compared.", "properties": {"density": {"bar": "met", "least_change_taken_as_resolved": "12%"}, "Young's modulus": {"bar": "missed, with an error in a change of 21% (23% among films), against a bar of 11% and 64% for predicting no change", "least_change_taken_as_resolved": "26%"}, "refractive index": {"bar": "missed, with an error in a change of 4.1% among films, against a bar of 3.5% and 19% for predicting no change", "least_change_taken_as_resolved": "7%"}, "dielectric constant κ": {"bar": "missed, with an error in a change of 37% (45% among films), against a bar of 15% and 90% for predicting no change", "least_change_taken_as_resolved": "57%"}, "Tauc gap": {"bar": "missed, with an error in a change of 23%, against a bar of 9% and 39% for predicting no change", "least_change_taken_as_resolved": "26%"}, "mean bond length": {"bar": "missed, with an error in a change of 2.7% among films, against a bar of 2% and 22% for predicting no change", "least_change_taken_as_resolved": "4%"}, "mean coordination number": {"bar": "missed, with an error in a change of 13% (15% among films), against a bar of 10% and 69% for predicting no change", "least_change_taken_as_resolved": "17%"}}}, "known_limit": "In the comparison with measurements, five of nine films with much La or Zr had a calculated κ of 1.6 to 1.8 times the measured one, though two of LaLuO₃ had a third too little. So a rise in κ that comes from adding either may not be real.", "atoms_in_the_cell": {"O": 70, "Ta": 16, "Zr": 15}, "density_g_per_cm3": 6.844, "youngs_modulus_gpa": 124.545, "mean_coordination": 6.258, "mean_bond_length_angstrom": 2.059, "formation_energy_ev_per_atom": -3.32, "bulk_modulus_gpa": 101.467, "shear_modulus_gpa": 48.071, "failures": [], "structure_from_the_learned_potential": {"cubic_cell_side_angstrom": 10.986, "positions_angstrom": {"O": [[9.491, 6.122, 7.996], [2.885, 9.365, 3.744], [6.783, 5.933, 1.394], [1.993, 9.133, 6.113], [7.587, 9.762, 9.048], [8.271, 3.919, 6.724], [8.244, 8.0, 7.054], [4.456, 4.647, 2.008], [5.935, 7.452, 8.474], [4.337, 8.056, 5.602], [10.544, 3.761, 7.97], [10.956, 0.782, 9.383], [7.122, 8.045, 4.729], [9.302, 10.503, 6.914], [0.432, 9.427, 1.939], [0.617, 10.947, 4.282], [5.955, 9.421, 1.637], [6.326, 10.047, 6.389], [3.288, 7.6, 8.72], [4.896, 1.788, 8.198], [7.386, 1.136, 7.665], [0.897, 0.822, 6.798], [0.843, 3.389, 10.304], [6.758, 3.705, 8.697], [9.577, 4.753, 10.465], [5.215, 5.579, 6.67], [1.478, 4.014, 1.856], [7.155, 8.108, 10.948], [2.579, 0.11, 9.492], [4.799, 3.103, 5.876], [7.336, 2.252, 5.024], [1.896, 3.146, 6.587], [6.381, 1.003, 10.26], [1.173, 0.789, 1.015], [7.652, 5.871, 9.614], [5.318, 2.486, 2.923], [10.052, 2.498, 1.164], [4.539, 4.85, 9.666], [5.021, 7.214, 3.048], [4.172, 7.533, 0.251], [9.526, 5.039, 2.061], [9.091, 7.696, 2.094], [3.146, 0.858, 5.579], [6.572, 3.372, 0.473], [2.89, 5.118, 7.528], [9.311, 5.71, 5.065], [6.688, 4.943, 4.024], [1.043, 7.078, 3.429], [2.522, 2.58, 8.921], [2.491, 1.262, 3.074], [4.04, 10.358, 7.484], [8.801, 2.456, 9.539], [0.857, 6.536, 6.016], [10.95, 8.342, 7.742], [5.349, 0.072, 4.06], [3.057, 9.909, 1.083], [0.128, 6.538, 0.578], [7.155, 0.584, 1.695], [1.081, 5.804, 9.154], [2.574, 3.45, 4.25], [7.855, 2.885, 2.672], [5.214, 9.852, 10.026], [3.523, 5.826, 4.73], [9.885, 8.578, 5.193], [3.613, 2.352, 0.338], [9.42, 7.798, 10.072], [8.696, 0.055, 10.842], [8.042, 10.782, 4.226], [10.467, 2.843, 4.577], [1.25, 8.672, 10.228]], "Ta": [[10.036, 6.909, 6.256], [8.664, 4.299, 8.696], [7.759, 7.66, 8.845], [6.859, 10.21, 0.123], [0.199, 7.465, 9.369], [7.982, 9.491, 5.584], [10.83, 4.153, 0.975], [5.615, 7.581, 1.346], [10.932, 7.665, 2.08], [4.439, 6.189, 8.371], [3.388, 4.262, 5.793], [6.739, 1.133, 3.525], [1.305, 4.068, 8.421], [6.218, 4.166, 2.328], [1.97, 10.498, 2.455], [1.416, 1.431, 10.335]], "Zr": [[3.215, 3.04, 2.235], [8.183, 2.018, 0.573], [2.351, 7.534, 4.924], [2.842, 1.067, 7.546], [1.281, 1.851, 4.858], [0.233, 10.048, 6.082], [8.638, 6.338, 0.568], [3.251, 9.127, 10.172], [5.842, 10.858, 8.284], [9.025, 0.483, 8.788], [6.532, 2.792, 6.894], [8.783, 3.787, 4.545], [4.161, 10.071, 5.385], [5.668, 6.68, 4.88], [5.088, 2.885, 10.04]]}}, "structure_relaxed_by_dft": {"cubic_cell_side_angstrom": 10.931, "positions_angstrom": {"O": [[9.438, 6.164, 8.025], [2.897, 9.271, 3.742], [6.732, 5.902, 1.363], [2.014, 9.091, 6.089], [7.583, 9.701, 8.979], [8.218, 3.995, 6.729], [8.22, 7.954, 6.954], [4.375, 4.651, 1.955], [5.922, 7.426, 8.367], [4.347, 7.979, 5.632], [10.489, 3.806, 7.963], [0.022, 0.877, 9.335], [7.104, 7.996, 4.645], [9.241, 10.445, 6.821], [0.414, 9.28, 1.987], [0.623, 10.861, 4.241], [5.915, 9.395, 1.628], [6.319, 9.996, 6.327], [3.247, 7.587, 8.652], [4.87, 1.773, 8.091], [7.381, 1.157, 7.601], [0.857, 0.825, 6.763], [0.863, 3.416, 10.287], [6.679, 3.666, 8.663], [9.412, 4.676, 10.548], [5.2, 5.475, 6.64], [1.474, 3.955, 1.877], [7.112, 8.064, 10.892], [2.577, 0.124, 9.471], [4.807, 3.04, 5.77], [7.382, 2.306, 4.929], [1.899, 3.122, 6.582], [6.303, 1.007, 10.175], [1.128, 0.718, 1.044], [7.579, 5.852, 9.555], [5.273, 2.477, 2.881], [10.011, 2.458, 1.169], [4.486, 4.848, 9.633], [4.976, 7.181, 3.047], [4.133, 7.466, 0.228], [9.525, 4.935, 2.313], [8.951, 7.605, 2.156], [3.121, 0.838, 5.564], [6.462, 3.351, 0.425], [2.874, 5.118, 7.489], [9.273, 5.708, 5.048], [6.657, 4.92, 3.954], [1.041, 6.921, 3.486], [2.589, 2.611, 8.901], [2.489, 1.215, 3.075], [4.028, 10.294, 7.46], [8.756, 2.454, 9.454], [0.877, 6.497, 6.064], [10.888, 8.372, 7.717], [5.343, 0.107, 4.065], [3.058, 9.837, 1.093], [0.028, 6.445, 0.67], [7.106, 0.612, 1.642], [1.082, 5.808, 9.155], [2.564, 3.415, 4.241], [7.795, 2.901, 2.558], [5.207, 9.78, 9.947], [3.541, 5.766, 4.69], [9.872, 8.519, 5.115], [3.493, 2.27, 0.336], [9.372, 7.779, 10.053], [8.65, 0.086, 10.741], [8.039, 10.74, 4.126], [10.444, 2.844, 4.495], [1.235, 8.636, 10.248]], "Ta": [[9.998, 6.887, 6.245], [8.575, 4.294, 8.652], [7.747, 7.64, 8.76], [6.824, 10.174, 0.11], [0.199, 7.461, 9.331], [7.957, 9.451, 5.492], [10.758, 4.14, 1.055], [5.564, 7.553, 1.341], [10.807, 7.546, 2.21], [4.413, 6.176, 8.328], [3.407, 4.219, 5.778], [6.732, 1.15, 3.49], [1.311, 4.068, 8.411], [6.139, 4.158, 2.249], [1.943, 10.402, 2.468], [1.472, 1.473, 10.367]], "Zr": [[3.216, 2.99, 2.254], [8.138, 2.05, 0.52], [2.371, 7.461, 4.933], [2.818, 1.054, 7.53], [1.27, 1.839, 4.837], [0.246, 9.987, 6.048], [8.563, 6.359, 0.555], [3.238, 9.094, 10.118], [5.84, 10.804, 8.218], [9.056, 0.5, 8.699], [6.538, 2.81, 6.81], [8.808, 3.86, 4.297], [4.153, 10.008, 5.368], [5.673, 6.615, 4.855], [4.992, 2.853, 9.931]]}}, "run_times": ["melt and quench on the learned potential PET-MAD-S 1.6 (with VASP's single points, to correct its pressure), 5 runs (101 atoms): 7,690 to 8,690 s each on 4 vCPUs (AMD EPYC).", "r²SCAN+rVV10 relaxation in VASP, 6 runs (98 to 101 atoms): 321 to 1,819 s each on 16 vCPUs (AMD EPYC, Intel Xeon).", "r²SCAN response to a field in VASP, 4 runs (98 to 101 atoms): 997 to 5,003 s each on 16 vCPUs (AMD EPYC, Intel Xeon).", "r²SCAN+rVV10 force constants in VASP, 4 runs (98 to 101 atoms): 647 to 770 s each on 16 vCPUs (AMD EPYC).", "r²SCAN+rVV10 elastic constants in VASP, 6 runs (98 to 101 atoms): 708 to 1,692 s each on 16 vCPUs (AMD EPYC, Intel Xeon).", "HSE06 levels in VASP, 4 runs (98 to 101 atoms): 183 to 299 s each on 16 vCPUs (AMD EPYC, Intel Xeon).", "r²SCAN optical spectrum in VASP, 4 runs (98 to 101 atoms): 492 to 1,170 s each on 16 vCPUs (AMD EPYC).", "melt and quench on the learned potential PET-MAD-S 1.6 (98 atoms): 4,471 s on 4 vCPUs (Intel Xeon)."]}